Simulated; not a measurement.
{"formula": "GaAlAs2", "space_group": "I-42d", "property": "point defect", "of": {"defect": "O on As's site"}, "method": {"name": "HSE06 supercell at one k-point, with the atoms held where r²SCAN left them after a search in PBEsol, and corrected for its size", "program": "VASP 6.6.1, with our DFT code for the band gap and the permittivities, and pydefect 0.10.1 for the correction"}, "notes": ["Only the nearest neighbours are listed, so longer bonds may be left out.", "The remaining notes are on the crystal's structure and ground state.", "The gap in r²SCAN is typically 20 to 30% too narrow, by our tests."], "caution": "Some of these results are doubtful; see the notes after them.", "structure": {"cell": {"a": 5.672, "c": 11.349}, "sites": [["Ga", "4a", 0, 0, 0], ["Al", "4b", 0, 0, 0.5], ["As", "8d", 0.2501, 0.25, 0.125]], "relaxed_in": "r²SCAN", "starting_structure": "a calculated one from the Alexandria database"}, "values": {"host_band_gap_eV": 2.08, "stable_charges": [1, -1], "transition_levels": [{"charges": "+1/-1", "above_valence_band_eV": 1.22, "below_conduction_band_eV": 0.86}]}, "ground_state": {"method": "r²SCAN", "program": "our DFT code", "energy_above_hull_meV_per_atom": 4, "magnetic_order": "none"}, "notes_on_the_results": {"notes": ["Charges from +1 to −3 were calculated, in a supercell of 48 atoms whose images lie 10.6 Å apart. There, at one mean-value k-point, away from Γ, VASP relaxed 19 defect structures with PBEsol, and then, with r²SCAN, the best at each charge that the defect held. A relaxation stops, often at its first step in the second functional, once it is predicted to gain under 4 meV more in the first or 8 meV in the second, and that gain is counted. One that runs out of steps may have up to 50 meV left. The size correction (after Kumagai and Oba) uses a static permittivity of 11.7.", "VASP then ran HSE06 on five of the defect's structures and on the perfect cell, with the atoms held. Those are the states that were stable in r²SCAN or might become so, and the hybrid hasn't tested any other charge. The valence-band top is the perfect cell's highest level, moved by r²SCAN's step from its k-point to the true top, and the gap of 2.1 eV is HSE06's by our DFT code.", "As the Fermi level rises through the gap, the defect's charge goes from +1 to −1. (+1/−1) lies 1.22 eV above the valence-band top and 0.86 eV below the conduction-band bottom. It takes more than one electron at once (negative U), and there the charge 0 lies 0.22 eV higher.", "Counting from the valence-band top, the study from r²SCAN's energies, in the same gap, has (+1/−1) at 1.10 eV; (−1/−2) at 1.98 eV.", "At a charge of +1, it has 2 Al at 1.77 Å, where As had 2 Ga at 2.46 Å and 2 Al at 2.46 Å (of which 2 Ga are now 3.16 to 3.31 Å away), and lies 0.6 Å off the site. At a charge of −1, it has 2 Al at 1.75 Å, where As had 2 Ga at 2.46 Å and 2 Al at 2.46 Å (of which 2 Ga are now 2.76 to 2.95 Å away), and lies 1.0 Å off the site.", "Another form of this crystal is 1 meV per atom lower, so this one may be unstable to a distortion that this supercell can't hold."], "on_the_method": {"known_error": "Twenty donors' levels were 0.13 eV from measured ones on average, but the eight deeper than 0.1 eV were 0.3 off and the worst 1.2."}}, "run_times": {"this_property": ["Our DFT code, r²SCAN single point (8 atoms, 75 k-points): 6 s on 4 vCPUs (AMD EPYC).", "Our DFT code, HSE06 single point with band energies (8 atoms, 75 k-points, bands at 3 k-points): 44 s on 16 vCPUs (AMD EPYC).", "Our DFT code, r²SCAN single point with band energies (8 atoms, 5×5×5 k-mesh, bands at 4 k-points): 7 s on 4 vCPUs (AMD EPYC).", "Our DFT code, r²SCAN DFPT Γ-point phonons, permittivity and Born charges with their ground state (8 atoms, 75 k-points, 7×7×7 k-mesh for the density and further k-points of its own for the field's response): 45 s on 16 vCPUs (AMD EPYC).", "pydefect, finite-size charge corrections, 24 runs: 2 to 3 s each on 4 vCPUs (AMD EPYC), summing to 59 s.", "Its runs, timed or not, include those on the perfect crystal, and the semilocal search for the defect's structures."]}}